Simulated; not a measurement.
{"formula": "Ca3RuGa3Ge2", "space_group": "P-62m", "property": "Bader charges", "method": {"name": "r²SCAN, with Bader's analysis of the density", "program": "our DFT code", "known_error": "In our tests on over 100 crystals, our DFT code's and VASP's mean charges of an element differed by 0.01 e in the median, and by about 0.3 e at most, in perchlorates, where our DFT code's match a calculation with all the electrons."}, "notes": ["A Bader charge is not an oxidation state: in a salt it's usually smaller, and in an alloy it also counts how the atoms share the space.", "Our own script averages the atoms' charges, and gives any maximum of the density on a bond between two like atoms of a non-metal or metalloid to those atoms.", "Electrons between the atoms, as in an electride, count as an atom's unless the density has a maximum there."], "structure": {"cell": {"a": 6.915, "c": 4.343}, "sites": [["Ca", "3f", 0.4171, 0, 0], ["Ru", "1a", 0, 0, 0], ["Ga", "3g", 0.7698, 0, 0.5], ["Ge", "2d", "1/3", "2/3", 0.5]], "relaxed_in": "r²SCAN", "starting_structure": "a calculated one from the Alexandria database"}, "values": {"mean_charges_e": {"Ca": 1.33, "Ru": -1.1, "Ga": -0.08, "Ge": -1.33}, "mean_basin_volumes_Å3": {"Ca": 13.5, "Ru": 24.5, "Ga": 19.2, "Ge": 28.7}}, "ground_state": {"method": "r²SCAN", "program": "our DFT code", "energy_above_hull_meV_per_atom": 116, "magnetic_order": "none"}, "run_times": {"this_property": ["Our DFT code, r²SCAN single point with Bader charges (9 atoms, 588 k-points): 40 s on 4 vCPUs (Intel Xeon)."]}}